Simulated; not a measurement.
{"material": "GaN with Ca on 8.33% of the cation sites and Si on 8.33% of the cation sites, as a (0001) film at +2% biaxial strain", "series": ["GaN with 4 X on cation sites and 4 Si on cation sites, in a cell of 48 formula units, as a film at +2% strain: the element X changes", "GaN with 4 Ca on cation sites and 4 X on cation sites, in a cell of 48 formula units, as a film at +2% strain: the element X changes", "GaN with 4 Ca on cation sites and 4 Si on cation sites, in a cell of 48 formula units, as a film: the strain changes", "GaN with n Ca on cation sites and n Si on cation sites, in a cell of 48 formula units, as a film at +2% strain: the number n changes"], "method": "Plane-wave PAW DFT in our DFT code, with static nuclei, in a neutral periodic cell of 48 formula units, Ga40Ca4Si4N48. Structures were searched with the learned potential PET-MAD, which also proposed the steps, and relaxed on r²SCAN+rVV10's forces at the k-point (¼, ¼, ¼). Values in r²SCAN, PBEsol and LDA are each relaxed again in that functional, on its own lattice, and HSE06's are single points on the r²SCAN+rVV10 structures. Energies, gaps and charges are taken on four k-points that include Γ, after a search for lower electronic states, which also tries spin in the main method, and in the others if the gap is narrow. A gap is between the last filled and the first empty level there, a defect's included. The smooth cutoff is centred at 570 eV, or 510 eV in HSE06. The film is a bulk cell with no surfaces, whose plane is held at this strain from the same composition's stress-free wurtzite phase (positive is tensile). Its height is free. The cations are in one fixed quasi-random arrangement. Coordinations are Hoppe's effective ones, with their weighted bond lengths. The dopants' and vacancies' sites aren't searched again in the reversed state, so it can differ in energy. Uniform reversal is a climbing elastic band on which the columns of atoms along c are held in step. The atoms are otherwise free. A barrier is its top over the starting state. That top wasn't tested for a second unstable direction, so a lower way may lie beside it. The polarisation is half the charge that a reversal moves along c, by Berry phases. Those phases, and the images' and the reversed state's energies, are at (¼, ¼, ¼). The steepest slope is the field along c at which the band's own path would run downhill throughout. Nothing is relaxed in a field, so it only estimates the intrinsic coercive field. Real films switch by nuclei and moving walls, at lower fields. The free path holds no atoms, and its barrier depends on the cell's size. It was searched with PET-MAD, on which its way between the saddles rests. The other methods have only the saddle that is highest in the main one.", "known_errors": ["The checks against measurements give mean differences, for r²SCAN+rVV10 unless another method is named. Our marks were set beforehand. A value's is in brackets, and changes between compositions or stresses have to be within 50% of their size, with 80% going the right way.", "The polarisation, against the remanent one of AlScN, AlBN, AlYN, AlGdN, GaScN and ZnMgO films: 7% off on 15 values (mark 10%); the changes are 37% off; 6 of 6 go the right way. This met our marks.", "The steepest slope of a uniform reversal's energy against its polarisation, in stress-free cells, against alloy films' coercive fields: 4.0 times as large on 9 values (mark 50%). This missed our marks. In clamped AlScN it's 6 times. Films switch by nuclei and moving walls.", "That slope's relative changes, against those of coercive fields: the changes are 39% off; 12 of 14 go the right way. This met our marks.", "Barriers have no measured values. Other dopants weren't checked, nor the effects of vacancies.", "VASP's r²SCAN+rVV10 differs by 1% on 6 barriers (of 228 meV per formula unit on average).", "In undoped crystals, on 24 barriers (of 409 meV per formula unit on average), the differences from the RPA are 3% for r²SCAN+rVV10, 4% for r²SCAN, 8% for PBEsol, 4% for LDA and 2% for HSE06.", "The free path is searched twice, the second time harder, and the lower sound one is kept. ", "Our DFT code warns that the Berry phases' mesh is coarse, but 2×2×4 k-points changed 7 polarisations by 0.2% at most.", "Another quasi-random arrangement of the dopants changed 12 uniform barriers by 4% on average, and 19 meV per formula unit at most."], "starting_state": {"r²SCAN+rVV10": {"a_A": 3.265, "c_A": 5.147, "c_over_a": 1.576, "mean_u": 0.3822, "least_and_most_buckling_of_a_column_A": [0.43, 0.74], "volume_per_cation_site_A3": 23.76, "by_element": {"Ga": {"coordination": 3.9, "bond_A": 1.961, "bader_charge_e": 1.65}, "Ca": {"coordination": 4.0, "bond_A": 2.254, "bader_charge_e": 1.45}, "Si": {"coordination": 3.9, "bond_A": 1.802, "bader_charge_e": 3.1}, "N": {"coordination": 3.6, "bond_A": 1.944, "bader_charge_e": -1.75}}, "mean_stress_in_the_plane_GPa": 7.1}, "gap_eV": {"r²SCAN+rVV10": 1.88, "HSE06": 2.79}}, "uniform_reversal": {"by the layered hexagonal structure": {"motion": "Each buckled layer flattens, and buckles the other way.", "barrier_meV_per_formula_unit": {"r²SCAN+rVV10": 447.2, "r²SCAN": 449.2, "PBEsol": 417.8, "LDA": 432.1, "HSE06": 458.6}, "polarisation_uC_per_cm2": {"r²SCAN+rVV10": 125.0, "r²SCAN": 124.6, "PBEsol": 124.6, "LDA": 126.9}, "steepest_slope_as_a_field_there_and_back_MV_per_cm": {"r²SCAN+rVV10": [36.0, 34.5], "r²SCAN": [36.2, 34.9], "PBEsol": [33.7, 32.4], "LDA": [35.3, 33.7]}, "reversed_state's_energy_meV_per_formula_unit": {"r²SCAN+rVV10": 1.3, "r²SCAN": 1.4, "PBEsol": 1.5, "LDA": 1.5}, "r²SCAN+rVV10": {"anions'_mean_travel_against_the_cations_A": 1.214, "effective_charge_of_an_anion_over_that_travel_e": -3.05, "images": {"charge_switched_uC_per_cm2": [0.0, 5.0, 15.7, 34.0, 58.4, 88.7, 124.4, 171.9, 207.3, 229.8, 241.9, 247.5, 250.0], "energy_meV_per_formula_unit": [0.0, 14.6, 62.3, 153.9, 279.6, 397.1, 447.7, 362.1, 205.4, 92.1, 33.3, 7.8, 1.3], "largest_force_left_eV_per_A": 0.07}}, "top": {"r²SCAN+rVV10": {"a_A": 3.265, "c_A": 4.809, "c_over_a": 1.473, "mean_u": 0.5003, "least_and_most_buckling_of_a_column_A": [-0.01, 0.02], "volume_per_cation_site_A3": 22.2, "by_element": {"Ga": {"coordination": 3.3, "bond_A": 1.898, "bader_charge_e": 1.69}, "Ca": {"coordination": 4.3, "bond_A": 2.198, "bader_charge_e": 1.4}, "Si": {"coordination": 3.8, "bond_A": 1.788, "bader_charge_e": 3.12}, "N": {"coordination": 3.2, "bond_A": 1.891, "bader_charge_e": -1.78}}, "mean_stress_in_the_plane_GPa": -10.2}, "gap_eV": {"r²SCAN+rVV10": 1.91, "HSE06": 2.73}}}}, "lowest_free_path_found": {"search": "PET-MAD relaxed 10 paths, towards 1 reversed state. The one that was kept, by its r²SCAN+rVV10 top, began as the route by the layered hexagonal structure, taken by single columns. It has 20 high summits in PET-MAD, of which r²SCAN+rVV10 refined 1.", "barrier_meV_per_formula_unit": {"r²SCAN+rVV10": 88.4, "r²SCAN": 84.2, "PBEsol": 81.6, "LDA": 86.6, "HSE06": 82.7}, "r²SCAN+rVV10": {"barrier_eV_per_cell": 4.24, "barrier_over_the_lowest_uniform_one": 0.2, "columns_at_the_top": {"under a fifth of the way": 9, "on their way": 1, "over four fifths of the way": 14}}, "top": {"r²SCAN+rVV10": {"a_A": 3.265, "c_A": 5.204, "c_over_a": 1.594, "mean_u": 0.5191, "least_and_most_buckling_of_a_column_A": [-0.73, 0.75], "volume_per_cation_site_A3": 24.02, "by_element": {"Ga": {"coordination": 3.9, "bond_A": 1.955, "bader_charge_e": 1.65}, "Ca": {"coordination": 4.0, "bond_A": 2.266, "bader_charge_e": 1.46}, "Si": {"coordination": 3.9, "bond_A": 1.804, "bader_charge_e": 3.1}, "N": {"coordination": 3.6, "bond_A": 1.939, "bader_charge_e": -1.76}}, "mean_stress_in_the_plane_GPa": 5.4}, "gap_eV": {"r²SCAN+rVV10": 1.88, "HSE06": 2.76}}}, "changes": {"from": "GaN with Ca on 8.33% of the cation sites and Si on 8.33% of the cation sites, as a (0001) film at 0% biaxial strain", "the barrier to uniform reversal by the layered hexagonal structure, in meV per formula unit": {"r²SCAN+rVV10": -100.6, "r²SCAN": -92.8, "PBEsol": -97.8, "LDA": -104.4, "HSE06": -95.3, "methods_agree_on_the_sign": "yes"}, "the barrier on the lowest free path found, in meV per formula unit": {"r²SCAN+rVV10": -11.5, "r²SCAN": -10.6, "PBEsol": -11.9, "LDA": -12.9, "HSE06": -10.8, "methods_agree_on_the_sign": "yes"}, "the polarisation that reverses by the layered hexagonal structure, in μC/cm²": {"r²SCAN+rVV10": -7.5, "r²SCAN": -7.2, "PBEsol": -7.5, "LDA": -7.8, "methods_agree_on_the_sign": "yes"}}, "r²SCAN+rVV10_structure_at_the_top_by_the_layered_hexagonal_structure": {"cell_A": [[9.795, 0.0, 0.0], [0.0, 11.31, 0.0], [0.0, 0.0, 9.618]], "fractional_positions": {"Ga": "0.0050 0.9997 0.9822; 0.1678 0.2447 0.9804; 0.9979 0.1694 0.2212; 0.1711 0.4204 0.2153; 0.9951 0.9998 0.4589; 0.1626 0.2590 0.4609; 0.9943 0.1681 0.7192; 0.1555 0.4048 0.7242; 0.0035 0.4994 0.9797; 0.1651 0.7533 0.9589; 0.0049 0.6642 0.2240; 0.1696 0.9113 0.2330; 0.9997 0.4989 0.4607; 0.1635 0.7414 0.4847; 0.9960 0.6633 0.7187; 0.1580 0.9224 0.7087; 0.3296 0.9977 0.9821; 0.4915 0.2544 0.9621; 0.3348 0.1695 0.2372; 0.4960 0.4239 0.2166; 0.4999 0.2574 0.4786; 0.3271 0.1587 0.7057; 0.3275 0.4980 0.9307; 0.5005 0.7428 0.9665; 0.5004 0.9103 0.2213; 0.5048 0.7392 0.4751; 0.5069 0.9229 0.7192; 0.8361 0.2586 0.9777; 0.6619 0.1747 0.2076; 0.6700 0.0005 0.4611; 0.8286 0.2484 0.4609; 0.6691 0.1649 0.7313; 0.8400 0.4179 0.7189; 0.6680 0.5017 0.9644; 0.8388 0.7438 0.9838; 0.8306 0.9171 0.2082; 0.6662 0.5007 0.4760; 0.8338 0.7543 0.4564; 0.6844 0.6767 0.7183; 0.8384 0.9180 0.7328", "Ca": "0.3386 0.9964 0.4655; 0.5108 0.4125 0.7246; 0.3356 0.6785 0.7298; 0.6620 0.0017 0.9747", "Si": "0.3359 0.6590 0.2138; 0.3287 0.5002 0.5049; 0.8317 0.4194 0.2230; 0.6653 0.6596 0.2234", "N": "0.9996 0.9994 0.2218; 0.1666 0.2540 0.2194; 0.9985 0.1700 0.4581; 0.1754 0.4278 0.4631; 0.9971 0.0071 0.7194; 0.1610 0.2430 0.7221; 0.9965 0.1677 0.9825; 0.1671 0.4136 0.9728; 0.9913 0.4919 0.2249; 0.1863 0.7384 0.2224; 0.9966 0.6632 0.4515; 0.1475 0.9021 0.4592; 0.0009 0.4990 0.7162; 0.1427 0.7608 0.7228; 0.0059 0.6627 0.9913; 0.1657 0.9155 0.9828; 0.3324 0.0028 0.2206; 0.4971 0.2592 0.2257; 0.3294 0.1874 0.4720; 0.4877 0.4309 0.4700; 0.3323 0.9909 0.7266; 0.4972 0.2270 0.7162; 0.3327 0.1645 0.9715; 0.4954 0.4242 0.9723; 0.3315 0.5103 0.2330; 0.4969 0.7222 0.2225; 0.3334 0.6527 0.4702; 0.5236 0.8967 0.4399; 0.3116 0.4902 0.7024; 0.5299 0.7610 0.7216; 0.3297 0.6603 0.9741; 0.4791 0.8991 0.0008; 0.6683 0.0065 0.2218; 0.8313 0.2647 0.2206; 0.6631 0.1691 0.4644; 0.8306 0.4162 0.4403; 0.6734 0.0011 0.7143; 0.8318 0.2559 0.7185; 0.6657 0.1933 0.9734; 0.8351 0.4242 0.0017; 0.6760 0.5014 0.2215; 0.8220 0.7438 0.2215; 0.6716 0.6616 0.4332; 0.8332 0.9172 0.4677; 0.6937 0.5165 0.7207; 0.8431 0.7544 0.7186; 0.6679 0.6646 0.0086; 0.8516 0.9049 0.9732"}}, "run_times": ["one route's r²SCAN+rVV10 relaxations and elastic bands in our DFT code, with starts and steps from PET-MAD (96 atoms): 748 s on 8 vCPUs (AMD EPYC 9755).", "a search for paths with PET-MAD, and its r²SCAN+rVV10 saddles in our DFT code, 2 runs (96 atoms): 2,955 to 4,988 s each on 16 vCPUs (AMD EPYC 9755, Intel Xeon 6975P-C).", "r²SCAN+rVV10 single points in our DFT code, with a search for lower electronic states and Bader charges (96 atoms): 412 s on 8 vCPUs (AMD EPYC 9755).", "the phases, bands and saddle relaxed again in r²SCAN, in our DFT code, with steps from PET-MAD (96 atoms): 565 s on 8 vCPUs (AMD EPYC 9755).", "r²SCAN single points in our DFT code, with a search for lower electronic states (96 atoms): 113 s on 8 vCPUs (AMD EPYC 9755).", "the phases, bands and saddle relaxed again in PBEsol, in our DFT code, with steps from PET-MAD (96 atoms): 410 s on 8 vCPUs (AMD EPYC 9755).", "PBEsol single points in our DFT code, with a search for lower electronic states (96 atoms): 73 s on 8 vCPUs (AMD EPYC 9755).", "the phases, bands and saddle relaxed again in LDA, in our DFT code, with steps from PET-MAD (96 atoms): 429 s on 8 vCPUs (AMD EPYC 9755).", "LDA single points in our DFT code, with a search for lower electronic states (96 atoms): 60 s on 8 vCPUs (AMD EPYC 9755).", "HSE06 single points in our DFT code, with a search for lower electronic states (96 atoms): 31 s on one H100.", "r²SCAN+rVV10 single points in our DFT code, with a search for lower electronic states and Berry phases (96 atoms): 225 s on 8 vCPUs (AMD EPYC 9755).", "r²SCAN single points in our DFT code, with a search for lower electronic states and Berry phases (96 atoms): 212 s on 8 vCPUs (AMD EPYC 9755).", "PBEsol single points in our DFT code, with a search for lower electronic states and Berry phases (96 atoms): 149 s on 8 vCPUs (AMD EPYC 9755).", "LDA single points in our DFT code, with a search for lower electronic states and Berry phases (96 atoms): 128 s on 8 vCPUs (AMD EPYC 9755)."]}